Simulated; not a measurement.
{"reaction": "Mn(MeCp)(CO)3 + NH3 → Mn(NH2)(CO)3 + MeCpH", "what": "Exchange of MeCp in tricarbonyl(methylcyclopentadienyl)manganese with NH3, in the gas", "ligands": {"MeCp": "methylcyclopentadienyl", "CO": "carbonyl", "NH2": "amido"}, "about": "Each species is calculated as one uncharged molecule in vacuum, in its lowest form found, whatever its form in a real solid, liquid or vapour. Molecules are chosen to fill series, and some have never been made.", "series": ["Exchange of MeCp in Mn(MeCp)(CO)3 with a co-reactant, in the gas"], "method": {"program": "The DFT code, in Gaussian basis sets, with all electrons and scalar relativity (X2C).", "structures": "Shapes, conformers and spins were searched with the learned potential OrbMol-v2. The lowest few of each spin were then relaxed in PBE0-D3(BJ), which also gave the harmonic vibrations. That used x2c-TZVPPall on C and H, and the energies' basis on other atoms.", "energies": "Single points on those structures, each with a search for lower electronic states, in x2c-TZVPPall (quadruple zeta from K on) with added diffuse functions, and with no counterpoise correction. Open shells are unrestricted, and so is a singlet where that lowers it. Each species has the spin that is lowest in ωB97M-V, which is the main method. ωB97M(2) is a double hybrid. Its second-order term can fail badly for a partly filled d shell, above all in the first row.", "CCSD(T)": "On restricted Hartree–Fock orbitals, in x2c-TZVPPall, plus MP2's change on going to x2c-QZVPPall with added diffuse functions. Hf to Hg instead have cc-pwCVTZ-PP and cc-pwCVQZ-PP, with core potentials. The valence is correlated, with any shells just under it, and the rest is frozen. It isn't extrapolated to a complete basis.", "thermal_terms": "An ideal gas at 1 bar, of rigid rotors with PBE0-D3(BJ)'s unscaled harmonic vibrations. The entropy of modes under about 100 cm⁻¹ is damped by Grimme's formula. Only one conformer counts, so entropies and free energies of floppy molecules are rough. All the methods share these terms, and the spin–orbit shift.", "charges_and_bond_orders": "Intrinsic charges and spin populations come from the DFT code's own form of intrinsic atomic orbitals, and bond orders are Wiberg–Mayer indices in similar orbitals.", "spin_orbit_coupling": "Only degenerate radicals' first-order lowering is counted, from their PBE0 orbitals, or for a free atom from the DFT code's built-in PBE atom."}, "check_against_measurements": "This reaction counts as unchecked, as the check had too few cases like it. On 30 measured exchange enthalpies (nearly all the mean, per ligand, of replacing all of a centre's halides, methyls or hydrides with HF or water), ωB97M-V is off by a mean of 5 kJ/mol (11%), and passes the marks that were set beforehand.", "check_of_the_search": "Of 139 random reactions that were searched again, with 2.5 times the effort and other random starts, 0 of 263 species and 2 of 32 saddles came out over 4 kJ/mol lower. The largest fall in a barrier was 41 kJ/mol (13%). The reaction enthalpies moved by a mean of 0.1 kJ/mol (0.04%). That leaves out 1 whose repeat hadn't ended.", "doubts": ["Some of these results are doubtful; see the notes after them."], "products_less_reactants": {"enthalpy_at_298_K_kJ_per_mol": {"ωB97M-V": 243.1, "PBE0-D3(BJ)": 240.2, "r²SCAN-D4": 239.5, "ωB97M(2)": 313.4, "CCSD(T)": 264.0}, "agreement": "The 5 values agree on its sign. They span 74 kJ/mol, or 30% of ωB97M-V's.", "its_parts_kJ_per_mol": {"ωB97M-V electronic energy": 250.9, "spin–orbit shift": 0.0, "PBE0-D3(BJ) zero-point energy": -6.5, "heating to 298 K": -1.3}, "PBE0-D3(BJ)_entropy_at_298_K_J_per_mol_K": 53, "ωB97M-V_Gibbs_energy_at_1_bar_kJ_per_mol": {"298 K": 227, "500 K": 216, "700 K": 203}, "D3(BJ)_dispersion's_part_of_PBE0's_value_kJ_per_mol": 10.7}, "barrier": {"path": "One step, in the reactant's spin, in which one molecule of the co-reactant binds to the centre, and passes a hydrogen to the leaving ligand's donor atom. No other mechanism was searched, and one may be faster. Any complex of the two reactants isn't calculated here. Where a Lewis acid meets a base such as NH3 or H2O, the barrier from their complex can be higher by 100 kJ/mol or more.", "search": "It's the lowest found in 16 tries with the learned potential OrbMol-v2, refined in PBE0-D3(BJ). Only the potential's own saddle, which lies close by, was followed downhill to both sides.", "check_against_measurements": "This kind of step is unchecked, as the check had no such case. A check on 9 measured activation energies (of β-hydride elimination from alkyls of B, Al and Ga, and of the decay of SiH4, Si2H6 and GeH4) missed its marks, as only 5 gave a saddle in PBE0. With ωB97M-V added for such saddles, 9 of the same cases give one, and ωB97M-V is off by a mean of 10 kJ/mol (6.3%), and most on Si2H6, whose saddle lies under its products. Its changes between like molecules are 83% off, and too few are clear for a verdict.", "notes": ["In enthalpy the saddle lies below the separate products, so parting those takes more than this barrier."], "from_the_separate_reactants_to_the_saddle_without_tunnelling": {"enthalpy_at_298_K_kJ_per_mol": {"ωB97M-V": 235.2, "PBE0-D3(BJ)": 216.1, "r²SCAN-D4": 207.5, "ωB97M(2)": 272.0, "CCSD(T)": 241.8}, "agreement": "The 5 values agree on its sign. They span 64 kJ/mol, or 27% of ωB97M-V's.", "its_parts_kJ_per_mol": {"ωB97M-V electronic energy": 243.3, "spin–orbit shift": 0.0, "PBE0-D3(BJ) zero-point energy": -4.9, "heating to 298 K": -3.2}, "PBE0-D3(BJ)_entropy_at_298_K_J_per_mol_K": -143, "ωB97M-V_Gibbs_energy_at_1_bar_kJ_per_mol": {"298 K": 278, "500 K": 308, "700 K": 339}, "D3(BJ)_dispersion's_part_of_PBE0's_value_kJ_per_mol": -19.5}, "saddle_in_PBE0-D3(BJ)": {"imaginary_wavenumber_cm⁻¹": 426, "breaking": [{"bond": "N–H", "length_Å": 1.642, "order": 0.21}, {"bond": "Mn–C", "length_Å": 3.187, "order": 0.02}], "forming": [{"bond": "C–H", "length_Å": 1.181, "order": 0.65}, {"bond": "Mn–N", "length_Å": 1.977, "order": 0.52}], "moving_hydrogen's_intrinsic_charge_e": 0.24, "centre's_intrinsic_charge_e": 0.64, "atoms_Å": "Mn 0.000 0.000 0.000; C 2.911 -0.694 -1.097; C 2.307 -1.413 0.041; C 2.931 -1.516 1.384; C 1.137 -1.998 -0.385; C 0.971 -1.719 -1.805; C 2.044 -1.006 -2.234; H 3.992 -0.729 -1.211; H 2.265 -1.990 2.104; H 3.210 -0.532 1.770; H 3.853 -2.102 1.330; H 0.569 -2.722 0.181; H 0.145 -2.064 -2.411; H 2.193 -0.631 -3.237; C -0.273 0.075 1.732; O -0.408 0.136 2.867; C -1.126 1.347 -0.256; O -1.841 2.226 -0.404; C -1.362 -1.153 -0.195; O -2.264 -1.851 -0.299; N 1.470 1.320 -0.072; H 2.603 0.418 -0.846; H 1.220 2.275 -0.304; H 2.008 1.398 0.786"}}, "rates": {"method": "Transition-state theory for this one path, with no tunnelling or recrossing, for a free precursor molecule in 100 Pa of the co-reactant. It's capped where the step or its reverse would outrun the collisions of hard spheres 5 Å across. Where the two bind by over about 90 kJ/mol, most of the precursor can be held as their complex, and reacts more slowly than this. It's the forward rate alone, in the high-pressure limit, so a small molecule at a reactor's pressure can be far slower, and a surface far faster. The rates aren't checked against measurements, and an error of 10 kJ/mol changes one 8-fold at 300 °C. The methods share their entropies, whose error can be tenfold too, and isn't in the spread.", "200 °C": {"log10_of_the_rate_per_s": {"ωB97M-V": -23.6, "PBE0-D3(BJ)": -21.5, "r²SCAN-D4": -20.6, "ωB97M(2)": -27.7, "CCSD(T)": -24.3}, "spread_across_methods_in_powers_of_ten": 7.1, "in_ωB97M-V": {"set_by": "the saddle", "ΔH_kJ_per_mol": 236, "log10_of_the_prefactor_of_exp(−ΔH/RT)_per_s": 2.4}}, "300 °C": {"log10_of_the_rate_per_s": {"ωB97M-V": -19.0, "PBE0-D3(BJ)": -17.3, "r²SCAN-D4": -16.5, "ωB97M(2)": -22.4, "CCSD(T)": -19.6}, "spread_across_methods_in_powers_of_ten": 5.9, "in_ωB97M-V": {"set_by": "the saddle", "ΔH_kJ_per_mol": 237, "log10_of_the_prefactor_of_exp(−ΔH/RT)_per_s": 2.5}}, "400 °C": {"log10_of_the_rate_per_s": {"ωB97M-V": -15.8, "PBE0-D3(BJ)": -14.3, "r²SCAN-D4": -13.7, "ωB97M(2)": -18.7, "CCSD(T)": -16.3}, "spread_across_methods_in_powers_of_ten": 5.0, "in_ωB97M-V": {"set_by": "the saddle", "ΔH_kJ_per_mol": 237, "log10_of_the_prefactor_of_exp(−ΔH/RT)_per_s": 2.6}}}, "species": [{"species": "Mn(MeCp)(CO)3", "name": "tricarbonyl(methylcyclopentadienyl)manganese", "formula": "C9H7MnO3", "spin": "singlet", "spins_tried": ["singlet", "triplet", "quintet"], "starts_relaxed": {"by the learned potential": 36, "by DFT, until clearly higher": 5}, "in_PBE0-D3(BJ)": {"bonds_to_the_centre": [{"ligand": "MeCp", "count": 1, "binds": "by 5 of its 5 possible donor atoms", "distances_Å": {"Mn–C": [2.124, 2.125, 2.13, 2.132, 2.151]}, "sum_of_those_bonds'_orders": 1.24, "ligand's_intrinsic_charge_e": -0.24}, {"ligand": "CO", "count": 3, "distances_Å": {"Mn–C": 1.776}, "bond_order": 1.0, "relaxed_force_constant_N_per_m": 333, "ligand's_intrinsic_charge_e": -0.11}], "angles_degrees": {"C–Mn–C": [92, 93], "C–Mn–MeCp": [123, 124]}, "centre's_charge_e": {"intrinsic": 0.56, "Bader": 0.94}, "dipole_moment_D": 3.77, "highest_filled_level_eV": -6.8, "orbital_gap_eV": 6.32, "zero_point_energy_kJ_per_mol": 368.0, "entropy_at_298_K_J_per_mol_K": 459, "strongest_harmonic_infrared_bands_[cm⁻¹,km/mol]": [[572, 46], [678, 149], [713, 107], [2060, 1980], [2126, 819]], "atoms_Å": "Mn 0.000 0.000 0.000; C 2.007 -0.709 -0.084; C 1.412 -0.894 -1.355; C 1.289 -2.184 -2.090; C 1.019 0.386 -1.832; C 1.392 1.354 -0.861; C 2.000 0.683 0.219; H 2.407 -1.493 0.540; H 2.172 -2.341 -2.714; H 0.415 -2.191 -2.741; H 1.210 -3.026 -1.403; H 0.536 0.583 -2.776; H 1.223 2.418 -0.930; H 2.384 1.140 1.117; C -1.162 -1.287 -0.382; O -1.888 -2.129 -0.656; C -1.268 1.243 -0.055; O -2.065 2.063 -0.112; C -0.198 -0.240 1.749; O -0.286 -0.398 2.879"}}, {"species": "NH3", "name": "ammonia", "formula": "H3N", "smiles": "N", "spin": "singlet"}, {"species": "Mn(NH2)(CO)3", "name": "amidotricarbonylmanganese", "formula": "C3H2MnNO3", "spin": "singlet", "spins_tried": ["singlet", "triplet", "quintet"], "electronic_energies_of_other_low_spins_over_this_one_kJ_per_mol": {"triplet": {"ωB97M-V": 35.9, "PBE0-D3(BJ)": 33.7, "r²SCAN-D4": 65.0, "ωB97M(2)": 122.5}}, "starts_relaxed": {"by the learned potential": 78, "by DFT, until clearly higher": 6}, "in_PBE0-D3(BJ)": {"bonds_to_the_centre": [{"ligand": "NH2", "count": 1, "distances_Å": {"Mn–N": 1.797}, "bond_order": 0.81, "relaxed_force_constant_N_per_m": 357, "ligand's_intrinsic_charge_e": -0.38}, {"ligand": "CO", "count": 2, "distances_Å": {"Mn–C": 1.792}, "bond_order": 0.98, "relaxed_force_constant_N_per_m": 292, "ligand's_intrinsic_charge_e": -0.12}, {"ligand": "CO", "count": 1, "distances_Å": {"Mn–C": 1.757}, "bond_order": 1.11, "relaxed_force_constant_N_per_m": 329, "ligand's_intrinsic_charge_e": -0.05}], "angles_degrees": {"C–Mn–C": [90, 91], "C–Mn–N": [102, 133]}, "centre's_charge_e": {"intrinsic": 0.67, "Bader": 1.12}, "dipole_moment_D": 2.69, "highest_filled_level_eV": -7.05, "orbital_gap_eV": 4.47, "zero_point_energy_kJ_per_mol": 135.3, "entropy_at_298_K_J_per_mol_K": 391, "strongest_harmonic_infrared_bands_[cm⁻¹,km/mol]": [[538, 65], [612, 52], [639, 66], [2067, 2210], [2145, 431]], "atoms_Å": "Mn 0.000 0.000 0.000; N 0.575 -1.392 -0.981; H 0.740 -2.359 -0.743; H 0.796 -1.267 -1.965; C -1.581 0.830 0.150; O -2.615 1.310 0.226; C 0.829 1.393 0.763; O 1.408 2.250 1.249; C -0.231 -0.731 1.581; O -0.377 -1.219 2.604"}}, {"species": "MeCpH", "name": "1-methylcyclopentadiene", "formula": "C6H8", "smiles": "CC1=CC=CC1", "spin": "singlet"}], "notes_on_the_results": {"doubts": ["The reaction energy by ωB97M(2) lies 70 kJ/mol outside the range of ωB97M-V, PBE0-D3(BJ) and r²SCAN-D4. Either side may be wrong, as where one determinant describes a species badly.", "The barrier by ωB97M(2) lies 37 kJ/mol outside the range of ωB97M-V, PBE0-D3(BJ) and r²SCAN-D4. Either side may be wrong, as where one determinant describes a species badly.", "CCSD(T) is unsure for Mn(NH2)(CO)3, whose T1 diagnostic is 0.045."]}, "run_times": ["search over shapes, conformers and spins, with the learned potential OrbMol-v2, 4 runs (4 to 20 atoms): 11 to 165 s each on 4 vCPUs (AMD EPYC).", "PBE0-D3(BJ) relaxations and vibrations, in the DFT code (20 atoms): 1,355 s on 8 vCPUs (AMD EPYC).", "single points in four functionals, with PBE0's charges and bond orders, in the DFT code (20 atoms): 309 s on 8 vCPUs (AMD EPYC).", "PBE0-D3(BJ) relaxations and vibrations, in the DFT code, 3 runs (4 to 14 atoms): 7 to 2,775 s each on 4 vCPUs (AMD EPYC).", "single points in four functionals, with PBE0's charges and bond orders, in the DFT code, 4 runs (4 to 14 atoms): 15 to 739 s each on 4 vCPUs (AMD EPYC).", "CCSD(T) in a triple-zeta basis, and MP2 in a quadruple-zeta one, in the DFT code, 2 runs (20 to 24 atoms): 38 to 64 s each on one H200.", "CCSD(T) in a triple-zeta basis, and MP2 in a quadruple-zeta one, in the DFT code (4 atoms): 3 s on 4 vCPUs (AMD EPYC).", "CCSD(T) in a triple-zeta basis, and MP2 in a quadruple-zeta one, in the DFT code, 2 runs (10 to 14 atoms): 27 to 161 s each on 16 vCPUs (AMD EPYC).", "search for the saddle point, with the learned potential OrbMol-v2 (24 atoms): 683 s on 4 vCPUs (AMD EPYC).", "PBE0-D3(BJ) saddle search and vibrations, in the DFT code (24 atoms): 643 s on 16 vCPUs (AMD EPYC).", "single points in four functionals, with PBE0's charges and bond orders, in the DFT code (24 atoms): 965 s on 16 vCPUs (AMD EPYC)."]}